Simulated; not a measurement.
{"formula": "SrBi2Ta2O9", "space_group": "Aea2", "property": "point defect", "of": {"defect": "O vacancy", "site": ["O", "4a", 0, 0, 0.4866]}, "method": {"name": "r²SCAN supercell at one k-point, searched from several starting structures in PBEsol, corrected for its size, and set against HSE06's band edges", "program": "VASP 6.6.1, with our DFT code for the band edges and the permittivity, and pydefect 0.10.1 for the correction", "known_error": "Seven anion vacancies' levels were 0.6 eV from measured ones on average; formation energies were 0.5 eV off for Schottky and Frenkel pairs, nearly all in halides, and a like calculation of neutral oxygen vacancies was 0.8 eV off."}, "notes": ["In such a compound of Bi and Ta, HSE06's gap may be too wide as well as too narrow, and the levels' depths err with it. The edges' error also passes into the formation energies of charged states, and of those with a shallow or localised carrier."], "caution": "Some of these results are doubtful; see the notes after them.", "structure": {"cell": {"a": 5.554, "b": 25.159, "c": 5.585}, "sites": [["Sr", "4a", 0, 0, 0], ["Bi", "8b", -0.0065, 0.2003, 0.1081], ["Ta", "8b", -0.0004, 0.0833, 0.5016], ["O", "4a", 0, 0, 0.4866], ["O", "8b", -0.0113, 0.158, 0.477], ["O", "8b", 0.2384, 0.076, 0.2304], ["O", "8b", 0.2405, 0.4256, 0.2508], ["O", "8b", 0.2545, 0.2499, 0.8035]], "relaxed_in": "r²SCAN", "starting_structure": "a calculated one from the Open Quantum Materials Database"}, "values": {"host_band_gap_eV": 3.7, "stable_charges": [2, 1, 0], "further_charges_may_be_stable": true, "transition_levels": [{"charges": "+2/+1", "above_valence_band_eV": 3.69, "below_conduction_band_eV": 0.01, "kind": "shallow donor"}, {"charges": "+1/0", "above_valence_band_eV": 3.7, "below_conduction_band_eV": 0.0, "kind": "shallow donor"}], "formation_energy_with_fermi_level_at_valence_band_top_eV": {"+2": -4.03, "+1": -0.34, "0": 3.36}, "formation_energy_with_fermi_level_in_mid_gap_eV": -0.33, "growth_for_these_energies": {"favours_the_defect": "most", "chemical_potentials_from_elements_at_0_K_eV": {"O": -2.23}, "in_equilibrium_with": ["elemental Bi", "solid SrTa₂O₆ from the Materials Project"]}, "opposite_growth": {"chemical_potentials_from_elements_at_0_K_eV": {"O": -1.1}, "in_equilibrium_with": ["O₂ gas at 1000 K and 1 bar"], "adds_to_formation_energy_eV": 1.13}}, "ground_state": {"method": "r²SCAN", "program": "our DFT code", "energy_above_hull_meV_per_atom": 5, "magnetic_order": "none"}, "notes_on_the_results": {"notes": ["By its imaginary polar vibration the perfect crystal would distort at 0 K, and these numbers are for the undistorted form.", "Charges from +2 to 0 were calculated, in a supercell of 112 atoms whose images lie 11.2 Å apart. There, at one mean-value k-point, away from Γ, VASP relaxed eight defect structures with PBEsol, and then, with r²SCAN, the best at each charge that the defect held. A relaxation stops, often at its first step in the second functional, once it is predicted to gain under 4 meV more in the first or 8 meV in the second, and that gain is counted. One that runs out of steps may have up to 50 meV left. The size correction (after Kumagai and Oba) uses a static permittivity taken as 43 to 95 by axis. In our DFT code's perturbation theory with r²SCAN a polar vibration is imaginary, at 49i cm⁻¹, so the crystal has no static permittivity of its own, and that vibration is taken as real and very soft. Of two sites it is on the one that is lowest at a charge of +2, by 0.25 eV in PBEsol. Its other charges were started only there, and on another site its levels may differ. Of the five sites that O has, only three were calculated.", "Aligned by the mean electrostatic potential, HSE06's valence-band top lies 0.61 eV below r²SCAN's, and its conduction-band bottom 0.25 eV above r²SCAN's, whose gap is 2.84 eV with the supercell's settings. These values leave out spin–orbit coupling, which narrows the ground state's gap by 0.02 eV. Unless it is said below, a deep level stays put while those edges move, so its depth changes by that edge's shift.", "The level (+2/+1) is shallow: no deeper state of its electron was found by a search that began in PBEsol, and a hydrogen-like model with a calculated band mass of 0.5 free-electron masses binds it by under 0.01 eV. The level (+1/0) is shallow: no deeper state of its electron was found by a search that began in PBEsol, and a hydrogen-like model with a calculated band mass of 0.5 free-electron masses binds it by under 0.01 eV.", "At a charge of +2, its 2 nearest Ta (at first 2.10 Å away) move about 0.15 Å outwards.", "It didn't settle on every site, so a lower one may have been missed. No run was made at a negative charge, since the search stops where PBEsol shows no level of the defect's own for more electrons, so such a state isn't ruled out.", "O₂ is taken as no richer than at 1000 K and 1 bar, and all else is at 0 K. With the Fermi level less than 2.02 eV above the valence-band top its energy is below zero, so it would form until it had pushed the Fermi level back.", "The remaining notes are on the crystal's structure and ground state.", "The crystal lies 5 meV per atom above another structure of this formula, a measured one (COD 1525918) in space group Cmc2_1.", "Without spin–orbit coupling, a wide gap in r²SCAN of an oxide of Bi is typically within about 10% of the measured edge of absorption."]}, "run_times": {"this_property": ["Our DFT code, r²SCAN single point (28 atoms, 32 k-points): 32 s on 4 vCPUs (AMD EPYC).", "Our DFT code, r²SCAN single point (28 atoms, 100 k-points): 20 s on 16 vCPUs (AMD EPYC).", "Our DFT code, HSE06 single point with band energies (28 atoms, 32 k-points, bands at 1 k-point): 3.6 min on 16 vCPUs (AMD EPYC).", "Our DFT code, r²SCAN single point with band energies (28 atoms, 60 k-points, bands at 4 k-points): 42 s on 4 vCPUs (AMD EPYC).", "Our DFT code, r²SCAN DFPT Γ-point phonons, permittivity and Born charges with their ground state (28 atoms, 48 k-points, further k-points of its own for the field's response): 3.2 min on 16 vCPUs (AMD EPYC).", "pydefect, finite-size charge corrections, 7 runs: 2 to 4 s each on 4 vCPUs, summing to 17 s.", "Its runs, timed or not, include those on the perfect crystal, and any on an element, but not those behind its hull of competing phases."]}}